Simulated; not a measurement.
{"formula": "IrSbAs", "space_group": "P2_1/c", "property": "point defect", "of": {"defect": "N on As's site"}, "method": {"name": "r²SCAN supercell at one k-point, searched from several starting structures in PBEsol, corrected for its size, and set against HSE06's band edges", "program": "VASP 6.6.1, with our DFT code for the band edges and the permittivity, and pydefect 0.10.1 for the correction"}, "notes": ["Charges from +2 to −2 were calculated, in a supercell of 48 atoms whose images lie 9.5 Å apart. There, at one mean-value k-point, away from Γ, VASP relaxed 16 defect structures with PBEsol, and then, with r²SCAN, the best at each charge that the defect held. A relaxation stops, often at its first step in the second functional, once it is predicted to gain under 4 meV more in the first or 8 meV in the second, and that gain is counted. One that runs out of steps may have up to 50 meV left. The size correction (after Kumagai and Oba) uses a static permittivity of 26 to 28 by axis.", "N₂ is taken as no richer than at 1000 K and 1 bar, and all else is at 0 K."], "caution": "Some of these results are doubtful; see the notes after them.", "values": {"host_band_gap_eV": 1.27, "stable_charges": [0], "further_charges_may_be_stable": true, "transition_levels": [], "formation_energy_with_fermi_level_at_valence_band_top_eV": {"+2": 3.73, "+1": 3.53, "0": 3.46, "-2": 6.12}, "formation_energy_with_fermi_level_in_mid_gap_eV": 3.46, "growth_for_these_energies": {"favours_the_defect": "most", "chemical_potentials_from_elements_at_0_K_eV": {"N": -1.03, "As": -0.92}, "in_equilibrium_with": ["elemental Ir", "N₂ gas at 1000 K and 1 bar", "solid IrSb₂ from the Materials Project"]}}, "structure": {"cell": {"a": 6.383, "b": 6.344, "c": 6.442, "beta": 113.64}, "sites": [["Ir", "4e", 0.2153, 0.008, 0.204], ["Sb", "4e", 0.3459, 0.6276, 0.1301], ["As", "4e", 0.1524, 0.136, 0.8226]], "relaxed_in": "r²SCAN", "starting_structure": "a calculated one from the Alexandria database"}, "ground_state": {"method": "r²SCAN", "program": "our DFT code", "energy_above_hull_meV_per_atom": 0, "magnetic_order": "none"}, "notes_on_the_results": {"notes": ["Aligned by the mean electrostatic potential, HSE06's valence-band top lies 0.18 eV below r²SCAN's, and its conduction-band bottom 0.14 eV above r²SCAN's, whose gap is 0.95 eV with the supercell's settings. These values leave out spin–orbit coupling, which narrows the ground state's gap by 0.05 eV. Unless it is said below, a deep level stays put while those edges move, so its depth changes by that edge's shift.", "The defect is neutral at every Fermi level, with no level in the gap. No positive state was found to be stable in the gap (though the crossing (+1/0) lies only 0.07 eV inside the valence band). No negative state was found to be stable in the gap (though the crossing (0/−2) lies only 0.06 eV inside the conduction band).", "At a charge of 0, it has 3 Ir at 2.15 to 2.65 Å and 1 Sb at 2.32 Å, where As had 3 Ir at 2.46 Å and 1 Sb at 2.66 Å.", "These further numbers aren't settled. A state at a charge of −1 isn't counted, since a carrier is too loosely held for this method to be trusted on its energy. If it is counted, then by r²SCAN's own states, at +2, +1, 0, −1 and −2, (0/−1) lies 0.00 eV below the conduction-band bottom. A carrier in a wide orbital is counted from its band edge there, and moves with it from r²SCAN to HSE06. The energy of so spread an electron depends on the cell. At its one k-point, the perfect crystal's lowest empty level lies 0.09 eV above the conduction-band bottom.", "At a charge of +2, +1 and −2, where it isn't stable, the last carriers may be the band's own, which only so small a cell holds near the defect. An electron that might trap itself beside it wasn't sought. Only the nearest neighbours are listed, so longer bonds may be left out.", "The remaining notes are on the crystal's structure and ground state.", "Without spin–orbit coupling, a narrow gap in r²SCAN of a compound of Sb, Te, Hg or Tl can be too wide as well as too narrow."], "on_the_method": {"known_error": "This sort of defect wasn't checked systematically, but donors' levels deeper than 0.1 eV were 0.4 eV from measured ones on average, and anion vacancies' 0.6 eV; formation energies were 0.5 eV off for Schottky and Frenkel pairs, nearly all in halides, and a like calculation of neutral oxygen vacancies was 0.8 eV off."}}, "run_times": {"this_property": ["Our DFT code, r²SCAN single point (12 atoms, 40 k-points): 13 s on 4 vCPUs (AMD EPYC).", "Our DFT code, HSE06 single point with band energies (12 atoms, 72 k-points, bands at 5 k-points): 4.0 min on 16 vCPUs (AMD EPYC).", "Our DFT code, r²SCAN single point with band energies (12 atoms, 80 k-points, bands at 4 k-points): 13 s on 4 vCPUs (AMD EPYC).", "Our DFT code, r²SCAN DFPT Γ-point phonons, permittivity and Born charges with their ground state (12 atoms, 96 k-points, 490-point k-mesh for the density and further k-points of its own for the field's response): 3.8 min on 16 vCPUs (AMD EPYC).", "pydefect, finite-size charge corrections, 17 runs: 1 to 3 s each on 4 vCPUs, summing to 34 s.", "Its runs, timed or not, include those on the perfect crystal, and any on an element, but not those behind its hull of competing phases."]}}